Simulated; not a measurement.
{"formula": "TaRuRhZn", "space_group": "F-43m", "property": "surface energy and work function", "of": {"face": "(1 0 0)", "terminations": ["TaZn, with RuRh at 1.53 Å beneath it as cut", "RuRh, with TaZn at 1.54 Å beneath it as cut"]}, "method": {"name": "r²SCAN on a slab", "program": "dft", "known_error": "In our r²SCAN tests, work functions were 0.2 eV too low on average and up to 0.7 (37 faces of 16 crystals), and five elements' mean surface energies within 21% of measurement; compounds' are untested."}, "notes": ["The surface stress is rough: in our test on one face of a metal, it went from 0.8 to 1.9 N/m with the mesh and the thickness.", "The cut breaks 10.6 Rh–Zn (2.66 Å), 10.6 Ru–Rh (3.07 Å), 10.6 Ru–Zn (2.66 Å), 10.6 Ta–Rh (2.66 Å), 10.6 Ta–Ru (2.66 Å) and 10.6 Ta–Zn (3.07 Å) bonds per nm², for the two new faces together.", "The slab's two sides differ, so its energy and stress are their means, and any pair of numbers is in the order of the terminations.", "The slab is bare and stoichiometric. A learned potential (PET-OMat) chose its cut and starting positions, from which r²SCAN relaxed it, with its middle held. A reconstruction may have been missed, and no other thickness was tried.", "The values leave out spin–orbit coupling."], "structure": {"cell": {"a": 6.139}, "sites": [["Ta", "4a", 0, 0, 0], ["Ru", "4c", 0.25, 0.25, 0.25], ["Rh", "4d", 0.75, 0.75, 0.75], ["Zn", "4b", 0.5, 0.5, 0.5]], "relaxed_in": "r²SCAN", "starting_structure": "a calculated one from the Alexandria database", "slab": {"atoms": 20, "thickness_A": 15.3, "surface_cell": {"a": 4.34, "b": 4.34, "gamma": 90.0}}}, "values": {"mean_surface_energy_J_per_m2": 3.14, "work_function_eV": [4.2, 4.03], "mean_tensile_surface_stress_averaged_over_directions_N_per_m": 3.4, "outer_atoms_move_out_from_slab_middle_A": [{"Ta": -0.09, "Zn": 0.12}, {"Ru": -0.17, "Rh": -0.18}]}, "ground_state": {"method": "r²SCAN", "program": "dft", "energy_above_hull_meV_per_atom": 0, "magnetic_order": "none"}, "notes_on_the_results": {"notes": ["Another cut of this face gives 2.97 J/m².", "Another cut of this face gives 3.11 J/m²."]}, "run_times": {"this_property": ["The learned potential PET-OMat, first guess at the structure, which DFT may not use (4 atoms): 8 s on 4 vCPUs (AMD EPYC).", "The learned potential PET-OMat, screening and relaxations of candidate slabs, 3 runs (at most 112 atoms): from 26 s (1 face) to 70 s (8 faces) on 16 vCPUs (AMD EPYC), summing to 2.0 min.", "r²SCAN relaxation in a fixed cell, 6 runs (cell with vacuum): from 13 s (16 atoms, 81 k-points, 5 steps) to 78 s (40 atoms, 36 k-points, 5 steps) on 16 vCPUs, summing to 4.2 min.", "r²SCAN single point, 4 runs (cell with vacuum): from 37 s (20 atoms, 169 k-points) to 67 s (40 atoms, 81 k-points) on 16 vCPUs (AMD EPYC), summing to 3.6 min.", "r²SCAN single point, 6 runs: from 39 s (16 atoms, 169 k-points, cell with vacuum) to 82 s (4 atoms, 3,510 k-points) on 4 vCPUs (AMD EPYC), summing to 5.3 min.", "Together these used 3.0 vCPU-hours.", "These runs were for 6 cuts of its faces together."]}}